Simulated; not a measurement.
{"formula": "ZnCr2S4", "space_group": "Fd-3m", "property": "the optical frequencies, with the atoms that move in each", "method": {"name": "lattice dynamics at Γ, starting from the crystal as relaxed in r²SCAN+D3", "program": "our DFT code", "run_in": "r²SCAN+D3", "as_run": ["Our DFT code calculated the vibrations at Γ from displacements in r²SCAN+D3, for the relaxed crystal, in its magnetic order."], "in_general": "The harmonic frequencies at the zone centre of the primitive cell are calculated in the ground state's own method and magnetic order, for a metal or an insulator. They leave out the longitudinal shift, anharmonicity and the rest of the zone, so they can't show that a crystal is stable. Against 15 or more crystals' measurements, r²SCAN's and HSE06's highest frequency was typically 2 or 3% off, more if soft. Our DFT code gives the force constants, or VASP the forces on displaced atoms, from which our own scripts take them. The scripts impose the crystal's symmetry and the acoustic sum rule, and find the modes."}, "notes": ["Our DFT code calculated the vibrations at Γ from displacements in r²SCAN+D3, for the relaxed crystal, in its magnetic order."], "caution": "Some of these results are doubtful; see the notes after them.", "structure": {"origin_choice": 2, "cell": {"a": 9.968}, "sites": [["Zn", "8a", 0.125, 0.125, 0.125], ["Cr", "16d", 0.5, 0.5, 0.5], ["S", "32e", 0.2593, 0.2593, 0.2593]], "relaxed_in": "r²SCAN+D3", "starting_structure": "a measured one from the Crystallography Open Database"}, "values": {"lowest_optical_vibration_at_Γ_in_cm⁻¹": 130, "highest_vibration_at_Γ_without_the_longitudinal_shift_in_cm⁻¹": 393}, "notes_on_the_results": {"notes": ["Optical vibrations at Γ in cm⁻¹, each with the element that has the largest share of its kinetic energy: 130 (×3, 52% Zn), 134 (×3, 87% Zn), 140 (×3, 58% Cr), 213 (×2, 76% Cr), 247 (×3, 100% S), 258 (×3, 52% Cr), 259 (×2, 100% S), 295 (×3, 95% S), 309 (×3, 58% S), 313 (78% Cr), 314 (×2, 76% S), 332 (×3, 53% Cr), 351 (×3, 93% S), 376 (×3, 62% S), 385 (78% S), 393 (100% S). In a polar crystal these are the transverse frequencies.", "Each element's frequency in cm⁻¹, if one of its atoms moved in every primitive cell, all in step, with the other atoms held, as a root mean square over sites and directions: Zn 169, Cr 262 and S 292. The root mean square of all the frequencies at Γ, with the three acoustic ones as zero, is 269 cm⁻¹."], "on_the_method": {"caveats": ["D3's coefficients change steeply with this crystal's size, which may have given it a false cell, energy, modulus or magnetic order."]}}, "run_times": {"this_calculation": ["Our DFT code, r²SCAN+D3 finite-difference Γ-point phonons with their ground state (14 atoms, 5×5×5 k-mesh, spin-polarised): 49 s on 16 vCPUs (AMD EPYC)."]}}